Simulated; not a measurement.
{"material": "ZrO2 with Al on 6.25% of the cation sites and compensating vacancies on 1.56% of the O sites, stress-free", "series": ["Fluorite oxides with 2 Al on cation sites and 1 anion vacancy, in a cell of 32 formula units, stress-free: the host changes", "ZrO2 with 2 X on cation sites and 1 anion vacancy, in a cell of 32 formula units, stress-free: the element X changes", "ZrO2 with 2n Al on cation sites and n anion vacancies, in a cell of 32 formula units, stress-free: the number n changes", "ZrO2 with 2 Al on cation sites and 1 anion vacancy, in a cell of 32 formula units, stress-free: the dopants' arrangement changes"], "method": "Plane-wave PAW DFT in our DFT code, with static nuclei, in a neutral periodic cell of 32 formula units, Zr30Al2O63. Structures were searched with the learned potential PET-MAD, which also proposed the steps, and relaxed on r²SCAN+rVV10's forces at the k-point (¼, ¼, ¼). Values in r²SCAN, PBEsol and LDA are each relaxed again in that functional, on its own lattice, and HSE06's are single points on the r²SCAN+rVV10 structures. Energies, gaps and charges are taken on four k-points that include Γ, after a search for lower electronic states, which also tries spin in the main method, and in the others if the gap is narrow. A gap is between the last filled and the first empty level there, a defect's included. The smooth cutoff is centred at 570 eV, or 510 eV in HSE06. The cell's edges are free and its angles held, but for the monoclinic phase's own. The polar phase's long axis is a, its polar and spacer layers alternate along b, and its polar axis is c. Space groups are those of the pure oxides. Each phase was tested for a plateau by relaxing its atoms further, towards 0.001 eV/Å, and then its cell if they moved, and any fall of over 0.5 meV per formula unit was kept. The cations are in one fixed quasi-random arrangement. Coordinations are Hoppe's effective ones, with their weighted bond lengths. PET-MAD tried each compensating vacancy or guest anion on each site in turn, separately in each stress-free phase. The search for the tetragonal phase leans against forms in which Hf and Zr lose their eighth bond, and of two searches for a sevenfold phase, one that keeps it whole is preferred to one that half collapses. Two cells' levels are lined up by the mean electrostatic potential at their O atoms. There is no vibrational, surface or interface energy.", "known_errors": ["The checks against measurements give mean differences, for r²SCAN+rVV10 unless another method is named. Our marks were set beforehand. A value's is in brackets, and changes between compositions or stresses have to be within 50% of their size, with 80% going the right way.", "The polar phase's lattice constants, against measured ones of HfO2 with Ce, Y or Zr and of ZrO2: 0.6% off on 16 values (mark 1%). This met our marks.", "The HSE06 gap, against a film of Hf0.5Zr0.5O2: 6% too high on 1 value (mark 10%). This met our marks.", "The tetragonal phase's energy over the monoclinic's at 0 K, against the heats of that change in hot HfO2 and ZrO2: 28% too high on 2 values (mark 30%); the change is 98% off. This missed our marks.", "Whether the dopants with which one lab found a high remanent polarisation (Y, La, Sr, Ba, Nd, Sm and Er) favour polar over monoclinic HfO2, at 6.25%, more than those with a low one (Al, Ga, In, Mg, Co and Ni): 42 of 42 pairs go the right way. This met our marks. The order within either group wasn't tested.", "Which way HfO2's phases move with more Y, Sr, Ba, Mg or Ce, against experiment: 5 of 6 go the right way. This met our marks. The wrong one is Mg's.", "Other dopants weren't checked, nor the effects of vacancies or strain.", "VASP's r²SCAN+rVV10 differs by 6% on 23 energies (of 36 meV per formula unit on average).", "In undoped crystals, on 33 energies (of 47 meV per formula unit on average), the differences from the RPA are 6% for r²SCAN+rVV10, 33% for r²SCAN, 13% for PBEsol, 35% for LDA and 50% for HSE06.", "A doped cell's stress-free phases are searched twice, the second time harder. So a lower form may remain.", "Another quasi-random arrangement of the dopants changed 84 energies between phases by 24% on average, and 28 meV per formula unit at most."], "energy_over_the_polar_phase_meV_per_formula_unit": {"monoclinic (P2₁/c)": {"r²SCAN+rVV10": -27.0, "r²SCAN": -43.3, "PBEsol": -45.3, "LDA": -30.7, "HSE06": -58.2, "methods_agree_on_the_sign": "yes"}, "antipolar orthorhombic (Pbca)": {"r²SCAN+rVV10": 8.4, "r²SCAN": 13.0, "PBEsol": 7.9, "LDA": 6.0, "HSE06": 15.7, "methods_agree_on_the_sign": "yes"}, "tetragonal (P4₂/nmc)": {"r²SCAN+rVV10": -1.9, "r²SCAN": 1.7, "PBEsol": 0.0, "LDA": -14.0, "HSE06": 3.8, "methods_agree_on_the_sign": "no"}}, "lowest_of_these": {"r²SCAN+rVV10": "monoclinic", "r²SCAN": "monoclinic", "PBEsol": "monoclinic", "LDA": "monoclinic", "HSE06": "monoclinic"}, "r²SCAN+rVV10_over_the_polar_phase_in_two_other_quasi_random_arrangements_searched_once_meV_per_formula_unit": [{"monoclinic": -32.6, "antipolar": -19.6, "tetragonal": 0.6}, {"monoclinic": -32.8, "antipolar": -1.4, "tetragonal": -10.0}], "changes": {"from": "ZrO2, stress-free", "the monoclinic (P2₁/c) phase's energy over the polar phase's, in meV per formula unit": {"r²SCAN+rVV10": 7.2, "r²SCAN": 7.1, "PBEsol": 7.4, "LDA": 8.8, "HSE06": 4.5, "methods_agree_on_the_sign": "yes"}, "the antipolar orthorhombic (Pbca) phase's energy over the polar phase's, in meV per formula unit": {"r²SCAN+rVV10": 22.2, "r²SCAN": 23.0, "PBEsol": 19.1, "LDA": 19.2, "HSE06": 23.1, "methods_agree_on_the_sign": "yes"}, "the tetragonal (P4₂/nmc) phase's energy over the polar phase's, in meV per formula unit": {"r²SCAN+rVV10": -28.7, "r²SCAN": -28.7, "PBEsol": -26.0, "LDA": -24.1, "HSE06": -27.9, "methods_agree_on_the_sign": "yes"}, "the polar phase's gap, in eV": {"r²SCAN+rVV10": -0.36, "r²SCAN": -0.34, "PBEsol": -0.28, "LDA": -0.3, "HSE06": -0.36, "methods_agree_on_the_sign": "yes"}, "the polar phase's last filled and first empty levels, in eV": {"HSE06": [0.05, -0.32]}}, "phases": {"polar orthorhombic (Pca2₁)": {"search": "PET-MAD relaxed 91 starts, of which 90 kept this phase, and r²SCAN+rVV10 refined 13.", "r²SCAN+rVV10": {"a_b_c_A": [5.257, 5.044, 5.069], "volume_per_cation_site_A3": 33.6, "by_element": {"Al": {"coordination": 4.9, "bond_A": 1.892, "bader_charge_e": 2.59}, "Zr": {"coordination": 6.5, "bond_A": 2.137, "bader_charge_e": 2.69}, "O": {"coordination": 3.2, "bond_A": 2.118, "bader_charge_e": -1.36}}, "mean_anion_shifts_from_fluorite_A": {"tetragonal_along_a": 0.354, "polar_along_c": 0.223, "antipolar_along_c": 0.231}, "rms_shift_from_the_pure_phase_A": 0.19}, "r²SCAN": {"a_b_c_A": [5.276, 5.054, 5.081]}, "PBEsol": {"a_b_c_A": [5.241, 5.033, 5.058]}, "LDA": {"a_b_c_A": [5.19, 5.0, 5.02]}, "gap_eV": {"r²SCAN+rVV10": 4.04, "r²SCAN": 4.06, "PBEsol": 3.59, "LDA": 3.6, "HSE06": 5.16}, "lowest_sites_found": [{"what": "anion vacancy", "bonded_sites": ["Al", "Zr", "Zr"], "nearest_dopant_A": 2.1}]}, "monoclinic (P2₁/c)": {"search": "PET-MAD relaxed 91 starts, of which 91 kept this phase, and r²SCAN+rVV10 refined 13.", "r²SCAN+rVV10": {"a_b_c_A": [5.315, 5.136, 5.171], "angles_deg": [90.0, 90.0, 99.3], "volume_per_cation_site_A3": 34.83, "by_element": {"Al": {"coordination": 5.2, "bond_A": 1.921, "bader_charge_e": 2.59}, "Zr": {"coordination": 6.5, "bond_A": 2.132, "bader_charge_e": 2.68}, "O": {"coordination": 3.3, "bond_A": 2.118, "bader_charge_e": -1.36}}}, "r²SCAN": {"a_b_c_A": [5.337, 5.152, 5.177], "angles_deg": [90.0, 90.0, 99.4]}, "PBEsol": {"a_b_c_A": [5.297, 5.125, 5.17], "angles_deg": [90.0, 90.0, 99.6]}, "LDA": {"a_b_c_A": [5.245, 5.084, 5.136], "angles_deg": [90.0, 90.0, 99.5]}, "gap_eV": {"r²SCAN+rVV10": 4.12, "r²SCAN": 4.16, "PBEsol": 3.58, "LDA": 3.56, "HSE06": 5.21}, "last_filled_and_first_empty_levels'_shifts_from_the_polar_phase_eV": {"HSE06": [0.05, 0.1]}, "lowest_sites_found": [{"what": "anion vacancy", "bonded_sites": ["Al", "Zr", "Zr"], "nearest_dopant_A": 2.1}]}, "antipolar orthorhombic (Pbca)": {"search": "PET-MAD relaxed 91 starts, of which 91 kept this phase, and r²SCAN+rVV10 refined 10.", "r²SCAN+rVV10": {"a_b_c_A": [5.228, 5.02, 5.077], "volume_per_cation_site_A3": 33.31, "by_element": {"Al": {"coordination": 4.8, "bond_A": 1.906, "bader_charge_e": 2.59}, "Zr": {"coordination": 6.7, "bond_A": 2.143, "bader_charge_e": 2.69}, "O": {"coordination": 3.3, "bond_A": 2.124, "bader_charge_e": -1.36}}}, "r²SCAN": {"a_b_c_A": [5.238, 5.033, 5.091]}, "PBEsol": {"a_b_c_A": [5.219, 5.008, 5.065]}, "LDA": {"a_b_c_A": [5.18, 4.973, 5.024]}, "gap_eV": {"r²SCAN+rVV10": 4.13, "r²SCAN": 4.14, "PBEsol": 3.61, "LDA": 3.61, "HSE06": 5.26}, "last_filled_and_first_empty_levels'_shifts_from_the_polar_phase_eV": {"HSE06": [-0.01, 0.09]}, "lowest_sites_found": [{"what": "anion vacancy", "bonded_sites": ["Al", "Zr", "Zr"], "nearest_dopant_A": 2.1}]}, "tetragonal (P4₂/nmc)": {"search": "PET-MAD relaxed 91 starts, of which 91 kept this phase, and r²SCAN+rVV10 refined 17.", "r²SCAN+rVV10": {"a_b_c_A": [5.192, 5.065, 5.064], "volume_per_cation_site_A3": 33.29, "by_element": {"Al": {"coordination": 4.0, "bond_A": 1.825, "bader_charge_e": 2.58}, "Zr": {"coordination": 6.5, "bond_A": 2.144, "bader_charge_e": 2.69}, "O": {"coordination": 3.1, "bond_A": 2.115, "bader_charge_e": -1.36}}, "rms_shift_from_the_pure_phase_A": 0.17, "share_of_Hf_and_Zr_with_eight_bonds_of_those_that_vacancies_allow": 0.95}, "r²SCAN": {"a_b_c_A": [5.219, 5.077, 5.076]}, "PBEsol": {"a_b_c_A": [5.17, 5.053, 5.053]}, "LDA": {"a_b_c_A": [5.096, 5.014, 5.018]}, "gap_eV": {"r²SCAN+rVV10": 4.29, "r²SCAN": 4.3, "PBEsol": 3.86, "LDA": 3.92, "HSE06": 5.42}, "last_filled_and_first_empty_levels'_shifts_from_the_polar_phase_eV": {"HSE06": [-0.12, 0.15]}, "lowest_sites_found": [{"what": "anion vacancy", "bonded_sites": ["Al", "Zr", "Zr", "Zr"], "nearest_dopant_A": 2.4}]}, "non-polar orthorhombic (Pbcn)": {"search": "PET-MAD relaxed 147 starts, of which 0 kept this phase, and r²SCAN+rVV10 refined 2.", "not_found": "In r²SCAN+rVV10 it relaxed to a structure nearer to the tetragonal phase. It ended 0.17 Å rms from the pure tetragonal phase, with 0 atoms over 0.7 Å from its sites, and 9% of the way to the polar phase. That end lies at +11.8 meV per formula unit from the polar phase."}}, "r²SCAN+rVV10_structure_of_the_polar_phase": {"cell_A": [[10.513, 0.0, 0.0], [0.0, 10.088, 0.0], [0.0, 0.0, 10.139]], "fractional_positions": {"Al": "0.9993 0.9997 0.0058; 0.2179 0.4955 0.2692", "Zr": "0.0139 0.0054 0.5012; 0.9883 0.2372 0.2441; 0.9863 0.2319 0.7594; 0.0220 0.5081 0.0057; 0.0107 0.5017 0.5028; 0.9998 0.7489 0.2497; 0.9827 0.7455 0.7492; 0.2359 0.0105 0.2425; 0.2433 0.0095 0.7474; 0.2667 0.2608 0.0197; 0.2636 0.2417 0.4992; 0.2329 0.5093 0.7454; 0.2701 0.7305 0.0142; 0.2604 0.7326 0.4857; 0.5055 0.0100 0.9985; 0.5131 0.0073 0.4963; 0.4886 0.2514 0.2528; 0.4815 0.2471 0.7514; 0.5237 0.5129 0.9951; 0.5133 0.5074 0.4947; 0.4921 0.7439 0.2493; 0.4766 0.7425 0.7414; 0.7368 0.0089 0.2441; 0.7302 0.0072 0.7493; 0.7633 0.2437 0.9987; 0.7667 0.2404 0.4992; 0.7436 0.5077 0.2492; 0.7361 0.5107 0.7451; 0.7714 0.7487 0.9982; 0.7636 0.7414 0.4956", "O": "0.1392 0.1470 0.1294; 0.1144 0.1364 0.3786; 0.1385 0.1435 0.6320; 0.0956 0.0843 0.8813; 0.0760 0.4034 0.1794; 0.1822 0.4043 0.4260; 0.0665 0.4042 0.6801; 0.1816 0.4075 0.9193; 0.1592 0.6230 0.1389; 0.1101 0.6290 0.3749; 0.1323 0.6418 0.6251; 0.1176 0.6590 0.8844; 0.0880 0.8923 0.1226; 0.1663 0.8880 0.3926; 0.0759 0.9028 0.6701; 0.3895 0.1200 0.1288; 0.3622 0.1026 0.3767; 0.3852 0.1061 0.6289; 0.3484 0.1244 0.8800; 0.3207 0.3639 0.1875; 0.4357 0.3347 0.4344; 0.3178 0.3455 0.6747; 0.4347 0.3487 0.9305; 0.4094 0.6299 0.1084; 0.3554 0.5977 0.3571; 0.3816 0.6070 0.6159; 0.3654 0.6096 0.8695; 0.3319 0.8554 0.1651; 0.4271 0.8381 0.4218; 0.3146 0.8440 0.6580; 0.3875 0.8694 0.9011; 0.6375 0.1443 0.1240; 0.6151 0.1419 0.3737; 0.6342 0.1434 0.6246; 0.6013 0.1408 0.8761; 0.5749 0.4107 0.1742; 0.6825 0.4065 0.4254; 0.5675 0.4117 0.6772; 0.6882 0.4109 0.9219; 0.6525 0.6420 0.1238; 0.6151 0.6396 0.3722; 0.6314 0.6447 0.6205; 0.6141 0.6509 0.8710; 0.5733 0.9065 0.1667; 0.6763 0.9041 0.4184; 0.5648 0.9069 0.6718; 0.6687 0.9055 0.9234; 0.8937 0.0976 0.1130; 0.8648 0.1047 0.3709; 0.8874 0.1052 0.6232; 0.8459 0.1205 0.8663; 0.8235 0.3393 0.1753; 0.9321 0.3387 0.4227; 0.8216 0.3428 0.6753; 0.9409 0.3386 0.9334; 0.9018 0.6137 0.1276; 0.8654 0.6080 0.3758; 0.8826 0.6085 0.6253; 0.8674 0.6106 0.8766; 0.8289 0.8450 0.1757; 0.9297 0.8436 0.4219; 0.8179 0.8444 0.6707; 0.9286 0.8615 0.9173"}}, "run_times": ["one phase's search with PET-MAD, and its r²SCAN+rVV10 relaxations in our DFT code, 16 runs (95 atoms): 533 to 2,902 s each on 4 vCPUs (AMD EPYC).", "tighter r²SCAN+rVV10 relaxations of the phases in our DFT code, 12 runs (95 atoms): 35 to 211 s each on 8 vCPUs (AMD EPYC).", "r²SCAN+rVV10 single points in our DFT code, with a search for lower electronic states and Bader charges (95 atoms): 867 s on 8 vCPUs (AMD EPYC).", "the phases, bands and saddle relaxed again in r²SCAN, in our DFT code, with steps from PET-MAD (95 atoms): 826 s on 8 vCPUs (AMD EPYC).", "tighter r²SCAN relaxations of the phases in our DFT code (95 atoms): 144 s on 8 vCPUs (AMD EPYC).", "r²SCAN single points in our DFT code, with a search for lower electronic states (95 atoms): 185 s on 16 vCPUs (AMD EPYC).", "the phases, bands and saddle relaxed again in PBEsol, in our DFT code, with steps from PET-MAD (95 atoms): 854 s on 4 vCPUs (AMD EPYC).", "tighter PBEsol relaxations of the phases in our DFT code (95 atoms): 196 s on 8 vCPUs (AMD EPYC).", "PBEsol single points in our DFT code, with a search for lower electronic states (95 atoms): 50 s on 16 vCPUs (AMD EPYC).", "the phases, bands and saddle relaxed again in LDA, in our DFT code, with steps from PET-MAD (95 atoms): 928 s on 4 vCPUs (AMD EPYC).", "tighter LDA relaxations of the phases in our DFT code (95 atoms): 209 s on 8 vCPUs (AMD EPYC).", "LDA single points in our DFT code, with a search for lower electronic states (95 atoms): 36 s on 16 vCPUs (AMD EPYC).", "HSE06 single points in our DFT code, with a search for lower electronic states (95 atoms): 59 s on one H200.", "one phase's search with PET-MAD, and its r²SCAN+rVV10 relaxations in our DFT code, 4 runs (95 atoms): 154 to 790 s each on 16 vCPUs (AMD EPYC).", "r²SCAN+rVV10 single points in our DFT code, with a search for lower electronic states, 2 runs (95 atoms): 119 to 122 s each on 8 vCPUs (AMD EPYC).", "HSE06 single points in our DFT code, with a search for lower electronic states (95 atoms): 11 s on one H100."]}